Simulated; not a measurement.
{"series": "Capture at the levels of Nb_Si in silicon", "what_changes": "the charge", "about": "These values are gathered from the members' own records, and the series may have further members that aren't given here. A pair of members is compared in the methods that have both. The methods disagree on it if two put it in opposite orders, each by more than any stated margin, and it's otherwise too close to tell if one is within that margin. Signs are counted likewise. A percentage is null where the mean size is within the margin. Agreement between methods doesn't show that they're right.", "quantities": [{"quantity": "the level above the valence band, in eV", "methods_and_checks": ["DFT, in supercells of 120 to 224 sites, with the screened hybrid HSE06, r²SCAN with 1/ε∞ of exact exchange (DD-r²SCAN), the middle-range hybrid HISS and plain r²SCAN. Each has its own band edges and its own curves, along the line between the two charges' minima. A small v is a vacancy. HSE06's levels passed their lab check, missing 55 measured ones, mostly in Si, Ge and GaN, by 0.13 eV on average (10% of the gap), while HISS's and r²SCAN's failed it. HSE06's differences within a host missed by 0.14 eV, nearly their own mean size, its only three in oxides were about 0.4 eV too shallow, and no gate oxide or silicon nitride was checked."], "members": [{"member": "(+1/0)", "note": "Its own record has further notes.", "HSE06": 0.39, "DD-r²SCAN": 0.32, "HISS": 0.31, "r²SCAN": 0.21}, {"member": "(0/-1)", "HSE06": 0.65, "DD-r²SCAN": 0.58, "HISS": 0.85, "r²SCAN": 0.38}], "agreement": {"margin": 0.03, "all methods": {"on_each_member's_sign": {"agree": 2, "disagree": 0}, "on_each_pair's_order": {"disagree": 0}}, "DD-r²SCAN against HSE06": {"on_each_member's_sign": {"agree": 2, "disagree": 0}, "on_each_pair's_order": {"disagree": 0}, "mean_difference": -0.07, "mean_absolute_difference_as_percent_of_the_mean_size": 13.5, "mean_absolute_difference_in_changes_between_members_as_percent_of_their_mean_size": 0.0}, "HISS against HSE06": {"on_each_member's_sign": {"agree": 2, "disagree": 0}, "on_each_pair's_order": {"disagree": 0}, "mean_difference": 0.06, "mean_absolute_difference_as_percent_of_the_mean_size": 26.9, "mean_absolute_difference_in_changes_between_members_as_percent_of_their_mean_size": 107.7}, "r²SCAN against HSE06": {"on_each_member's_sign": {"agree": 2, "disagree": 0}, "on_each_pair's_order": {"disagree": 0}, "mean_difference": -0.225, "mean_absolute_difference_as_percent_of_the_mean_size": 43.3, "mean_absolute_difference_in_changes_between_members_as_percent_of_their_mean_size": 34.6}}}, {"quantity": "the mean of the two charges' relaxation energies, in eV", "methods_and_checks": ["DFT, in supercells of 120 to 224 sites, with the screened hybrid HSE06, r²SCAN with 1/ε∞ of exact exchange (DD-r²SCAN), the middle-range hybrid HISS and plain r²SCAN. Each has its own band edges and its own curves, along the line between the two charges' minima. A small v is a vacancy. These missed their lab check: 20 in HSE06, mostly in GaN, were too large by 0.17 eV on average (53% of their mean), as an offset and not a factor, though changes within a host were good to 28%."], "members": [{"member": "(+1/0)", "note": "Its own record has further notes.", "HSE06": 0.33, "DD-r²SCAN": 0.32, "HISS": 0.34, "r²SCAN": 0.3}, {"member": "(0/-1)", "HSE06": 0.03, "DD-r²SCAN": 0.03, "HISS": 0.03, "r²SCAN": 0.03}], "agreement": {"margin": 0.03, "all methods": {"on_each_member's_sign": {"disagree": 0}, "on_each_pair's_order": {"disagree": 0}}, "DD-r²SCAN against HSE06": {"on_each_member's_sign": {"disagree": 0}, "on_each_pair's_order": {"disagree": 0}, "mean_difference": -0.005, "mean_absolute_difference_as_percent_of_the_mean_size": 2.8, "mean_absolute_difference_in_changes_between_members_as_percent_of_their_mean_size": 3.3}, "HISS against HSE06": {"on_each_member's_sign": {"disagree": 0}, "on_each_pair's_order": {"disagree": 0}, "mean_difference": 0.005, "mean_absolute_difference_as_percent_of_the_mean_size": 2.8, "mean_absolute_difference_in_changes_between_members_as_percent_of_their_mean_size": 3.3}, "r²SCAN against HSE06": {"on_each_member's_sign": {"disagree": 0}, "on_each_pair's_order": {"disagree": 0}, "mean_difference": -0.015, "mean_absolute_difference_as_percent_of_the_mean_size": 8.3, "mean_absolute_difference_in_changes_between_members_as_percent_of_their_mean_size": 10.0}}}, {"quantity": "the classical barrier to capturing a hole, in eV, where the level is in the gap and the curves give one under 2.5", "methods_and_checks": ["DFT, in supercells of 120 to 224 sites, with the screened hybrid HSE06, r²SCAN with 1/ε∞ of exact exchange (DD-r²SCAN), the middle-range hybrid HISS and plain r²SCAN. Each has its own band edges and its own curves, along the line between the two charges' minima. A small v is a vacancy. These missed their lab check: half of 16 in HSE06 were 0.12 to 2.3 eV where the measured activation energy is under 0.09, so a high one doesn't show that the real capture is slow."], "members": [{"member": "(+1/0)", "note": "Its own record has further notes."}, {"member": "(0/-1)", "note": "HSE06's is over 2.5. r²SCAN's rests on an extended curve."}]}]}